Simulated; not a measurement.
{"formula": "MgNi4Zn", "space_group": "F-43m", "property": "Bader charges", "method": {"name": "r²SCAN, with Bader's analysis of the density", "program": "our DFT code", "known_error": "In our tests on over 100 crystals, our DFT code's and VASP's mean charges of an element differed by 0.01 e in the median, and by about 0.3 e at most, in perchlorates, where our DFT code's match a calculation with all the electrons."}, "notes": ["A Bader charge is not an oxidation state: in a salt it's usually smaller, and in an alloy it also counts how the atoms share the space.", "Our own script averages the atoms' charges, and gives any maximum of the density on a bond between two like atoms of a non-metal or metalloid to those atoms.", "Electrons between the atoms, as in an electride, count as an atom's unless the density has a maximum there."], "values": {"mean_charges_e": {"Mg": 1.63, "Ni": -0.46, "Zn": 0.23}, "mean_basin_volumes_Å3": {"Mg": 5.3, "Ni": 13.6, "Zn": 13.6}}, "structure": {"cell": {"a": 6.644}, "sites": [["Mg", "4a", 0, 0, 0], ["Ni", "16e", 0.6247, 0.6247, 0.6247], ["Zn", "4c", 0.25, 0.25, 0.25]], "relaxed_in": "r²SCAN", "starting_structure": "a calculated one from the Alexandria database"}, "ground_state": {"method": "r²SCAN", "program": "our DFT code", "energy_above_hull_meV_per_atom": 80, "magnetic_order": "none"}, "run_times": {"this_property": ["Our DFT code, r²SCAN single point with Bader charges (6 atoms, 11×11×11 k-mesh): 13 s on 4 vCPUs (AMD EPYC)."]}}